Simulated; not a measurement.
{"formula": "K2PbNpSe4", "space_group": "P2/m", "property": "refractive index and optical absorption", "method": {"name": "r²SCAN+rVV10 by independent particles, moved to HSE06's gap, without excitons, local fields, phonons or spin–orbit coupling", "program": "dft", "known_error": "We have no test on magnets, and in our tests on 54 other crystals with direct gaps over 1.2 eV, it missed the refractive index measured below the gap by 3% on average."}, "notes": ["In a magnet one shift for all transitions is crude, and those within an ion's own shell, which colour many such crystals, are missing. With Pb and Np, spin–orbit coupling could lower the edge by anything from almost nothing to about 1.2 eV, and no value from this spectrum is corrected for that. If p, d or f levels of Pb and Np form a band edge, spin–orbit coupling mixes them, which can brighten a weak or forbidden transition, though not one that parity forbids, and can shrink the spread between polarisations. r²SCAN+rVV10 misplaces the f levels of Np, so the transitions from or to them are unreliable.", "Spin–orbit coupling, which is left out, splits a partly filled f shell, and may change the gap and this spectrum markedly.", "The onsets share the error of HSE06's gap. We have no test on such magnets, and in our tests on four magnetic dioxides of actinides HSE06 missed the measured gap by 0.3 eV on average.", "The remaining notes are on the crystal's structure and ground state.", "A partly filled 5f shell has several states in r²SCAN, and a calculation can end in one that is up to 0.1 eV per atom above the lowest, with another gap and another ranking of the magnetic orders.", "The ground state's moments on neptunium are the spins alone, without the orbital moments that spin–orbit coupling brings. The real moments on neptunium, and their order, may be quite different, or they may vanish.", "r²SCAN puts the filled 5f levels of neptunium too high and the empty ones too low, so the real gap may be much wider than r²SCAN's.", "r²SCAN+rVV10 can choose the wrong magnetic order, or give one to a crystal that really has none."], "caution": "Some of these results are doubtful; see the notes after them.", "structure": {"cell": {"a": 7.55, "b": 4.294, "c": 7.855, "beta": 107.81}, "sites": [["K", "1a", 0, 0, 0], ["K", "1e", 0.5, 0.5, 0], ["Pb", "1f", 0, 0.5, 0.5], ["Np", "1g", 0.5, 0, 0.5], ["Se", "2m", 0.2628, 0, 0.7125], ["Se", "2n", 0.2806, 0.5, 0.2917]], "relaxed_in": "r²SCAN+rVV10", "starting_structure": "a calculated one from the Alexandria database"}, "values": {"refractive_index_at_long_wavelengths": 2.51, "electronic_permittivity": 6.28, "refractive_index_at_589_nm": 2.76, "refractive_index_at_589_nm_by_polarisation": {"nearly perpendicular to the ab plane": 2.49, "along b": 2.75, "at 9° from a": 3.02}, "birefringence_at_long_wavelengths": 0.311, "birefringence_at_589_nm": 0.53, "abbe_number": null, "onset_of_direct_absorption_at_1_per_μm_eV": 1.63, "onset_above_band_gap_eV": 0.19, "onset_of_direct_absorption_at_10_per_μm_eV": 2.24, "direct_absorption_at_589_nm_per_μm": 1.5, "efficiency_of_an_ideal_solar_cell_0.5_μm_thick_by_direct_absorption_percent": 25.2}, "ground_state": {"method": "r²SCAN+rVV10", "program": "dft", "energy_above_hull_meV_per_atom": 0, "magnetic_order": "antiferromagnetic", "kind_of_order_is_decided_in_this_method": false}, "notes_on_the_results": {"notes": ["Every transition is moved up by 0.63 eV, which makes the least direct gap 1.53 eV, as in HSE06. The band gap in HSE06 is 1.45 eV, and without phonons nothing is absorbed between the two.", "The transition across r²SCAN+rVV10's least direct gap is forbidden or nearly so: its Kane energy 2|p|²/m is under 0.01 eV. The first transition at that point whose mean Kane energy is 1 eV or more lies 1.98 eV higher.", "Some polarisation reaches 1 per μm at 1.58 eV, and at 2.25 eV all of them do, a spread of 0.66 eV. The first polarisation lies along a and the last nearly perpendicular to the ab plane, 79° apart.", "Up to 9 eV, the mean ε₂, smoothed by 0.1 eV, has peaks of 1.4 at 2.3 eV, 10 at 4.8 eV and 10 at 5.6 eV.", "Light of 589 nm lies above the direct gap, so the index there is the real part of a complex one, which we haven't tested and which can change fast with the wavelength. The mean index rises by 0.0801 from 656 to 486 nm, for an Abbe number of 22.1, which doesn't count, since the crystal absorbs at or near those wavelengths.", "Sunlight (AM1.5G) offers 31.0 mA/cm² above the band gap of 1.45 eV, of which a film 500 nm thick on a mirror, with no reflection at its front, absorbs 23.9 by direct transitions. With only the radiative loss of a perfect absorber with that gap, a film's efficiency would be 25.2%.", "The remaining notes are on the crystal's structure and ground state.", "The magnetic order is undecided, since the lowest states are too close to rank with confidence.", "The gap depends on the order: in r²SCAN+rVV10 and on the same k-points, another state, with a net moment of 3.0 μB per formula unit, has a gap that is 0.10 eV narrower."]}, "run_times": {"this_property": ["HSE06 single point with band energies, 2 runs (16 atoms, 18 k-points, bands at 8 k-points, spin-polarised): 17 to 43 min each on 16 vCPUs (Intel Xeon).", "PBEsol+U single point, 2 runs (16 atoms, 6 k-points, spin-polarised): 15 to 34 s each on 4 vCPUs (Intel Xeon).", "PBEsol+U search for the lowest filling of the orbitals (16 atoms, 6 k-points, spin-polarised, light settings): 3.8 min on 4 vCPUs (Intel Xeon).", "r²SCAN+rVV10 single point with independent-particle optics, 2 runs (16 atoms, 84 k-points, spin-polarised): 3.4 min (1 k-point for the optics, 50 empty bands) and 24 min (109 empty bands, k·p interpolation between the k-points) on 16 vCPUs (Intel Xeon).", "Together these used 24 vCPU-hours."]}}